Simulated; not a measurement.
{"formula": "NaFe2Mo3O12", "space_group": "P-1", "property": "refractive index and optical absorption", "method": {"name": "r²SCAN+U by independent particles, moved to HSE06's gap, without excitons, local fields, phonons or spin–orbit coupling", "program": "dft", "known_error": "We have no test on magnets, and in our tests on 54 other crystals with direct gaps over 1.2 eV, it missed the refractive index measured below the gap by 3% on average."}, "notes": ["In a magnet one shift for all transitions is crude, and those within an ion's own shell, which colour many such crystals, are missing.", "The onsets share the error of HSE06's gap. In our tests on 44 magnetic insulators of 3d metals, HSE06 missed the measured gap, mostly an edge of absorption, by 0.7 eV on average, and was usually too wide.", "Coordinates of k are in the reciprocal axes of the conventional cell.", "The remaining notes are on the crystal's structure and ground state.", "In our tests on oxides, the gap in r²SCAN with a U missed measured ones by 0.5 eV on average, and was about as often too wide as too narrow.", "r²SCAN+U can choose the wrong magnetic order, or give one to a crystal that really has none."], "caution": "Some of these results are doubtful; see the notes after them.", "structure": {"cell": {"a": 6.914, "b": 7.022, "c": 11.153, "alpha": 79.75, "beta": 84.14, "gamma": 80.85}, "sites": [["Na", "2i", 0.1566, 0.4241, 0.145], ["Fe", "2i", 0.1877, 0.8291, 0.4918], ["Fe", "2i", 0.2288, 0.22, 0.8845], ["Mo", "2i", 0.2427, 0.901, 0.1474], ["Mo", "2i", 0.275, 0.2949, 0.5454], ["Mo", "2i", 0.2939, 0.7123, 0.8161], ["O", "2i", 0.0654, 0.7509, 0.1283], ["O", "2i", 0.1172, 0.1357, 0.5095], ["O", "2i", 0.1659, 0.7622, 0.6844], ["O", "2i", 0.1855, 0.1462, 0.0681], ["O", "2i", 0.1972, 0.5046, 0.9113], ["O", "2i", 0.2097, 0.5336, 0.4709], ["O", "2i", 0.2301, 0.9151, 0.3009], ["O", "2i", 0.2572, 0.2924, 0.7063], ["O", "2i", 0.255, 0.9293, 0.8863], ["O", "2i", 0.4583, 0.3485, 0.2205], ["O", "2i", 0.4826, 0.7918, 0.5], ["O", "2i", 0.4833, 0.7947, 0.1043]], "relaxed_in": "r²SCAN+U (U = 2.5 eV on Fe and 2.7 eV on Mo)", "starting_structure": "a measured one from the Crystallography Open Database"}, "values": {"refractive_index_at_long_wavelengths": 2.11, "electronic_permittivity": 4.45, "refractive_index_at_589_nm": 2.05, "refractive_index_at_589_nm_by_polarisation": {"nearly perpendicular to the ab plane": 1.89, "at 7° from b": 2.11, "nearly perpendicular to the bc plane": 2.16}, "birefringence_at_long_wavelengths": 0.102, "birefringence_at_589_nm": 0.27, "abbe_number": null, "onset_of_direct_absorption_at_1_per_μm_eV": 1.16, "onset_above_band_gap_eV": 0.01, "onset_of_direct_absorption_at_10_per_μm_eV": 3.82, "direct_absorption_at_589_nm_per_μm": 0, "efficiency_of_an_ideal_solar_cell_0.5_μm_thick_by_direct_absorption_percent": 14.4}, "ground_state": {"method": "r²SCAN+U", "program": "dft", "energy_above_hull_meV_per_atom": 5, "magnetic_order": "antiferromagnetic"}, "notes_on_the_results": {"notes": ["Every transition is moved up by 0.44 eV, which makes the least direct gap 1.16 eV, as in HSE06. That is also its band gap, to within 0.02 eV.", "The transition across r²SCAN+U's least direct gap, at the zone-boundary point k = (0.5, 0, 0), is weak: its Kane energy 2|p|²/m is 0.02 eV, as a mean over polarisations. No transition at that point up to 3.0 eV higher has a mean Kane energy of 1 eV.", "Some polarisation reaches 1 per μm at 1.16 eV, but from 2.04 to 2.57 eV none does, and only at 2.77 eV do they all. The first polarisation lies nearly perpendicular to the ab plane and the last at 21° from b, 71° apart. In between, the strongest absorption falls back to 0.00 per μm, at 1.60 eV.", "Up to 8 eV, the mean ε₂, smoothed by 0.1 eV, has 5 peaks, of which the lowest in energy and the most prominent are 0.87 at 1.3 eV, 0.73 at 1.9 eV, 2.8 at 4.5 eV and 5.7 at 5.8 eV.", "The mean index doesn't rise from 656 nm to 486, where it is 2.34 and 2.25, so it has no Abbe number.", "Sunlight (AM1.5G) offers 42.3 mA/cm² above the band gap of 1.15 eV, of which a film 500 nm thick on a mirror, with no reflection at its front, absorbs 18.6. With only the radiative loss of a perfect absorber with that gap, a film's efficiency would be 14.4%.", "A weaker band lies below the main absorption, and the onset at 1 per μm may be either's.", "The remaining notes are on the crystal's structure and ground state.", "The crystal's relaxation moved far from the starting structure."]}, "run_times": {"this_property": ["HSE06 single point with band energies, 2 runs (36 atoms, 18 k-points, bands at 6 k-points, spin-polarised): 2.4 to 3.8 min each on 32 vCPUs.", "PBEsol+U single point, 2 runs (36 atoms, 9 k-points, spin-polarised): 33 to 55 s each on 4 vCPUs (AMD EPYC 9R45).", "PBEsol+U search for the lowest filling of the orbitals (36 atoms, 9 k-points, spin-polarised, light settings): 2.8 min on 16 vCPUs (AMD EPYC).", "r²SCAN+U single point with independent-particle optics (36 atoms, 96 k-points, 24-point k-mesh for the optics, 316 bands, k·p interpolation between the k-points, spin-polarised): 5.8 min on 16 vCPUs (AMD EPYC).", "r²SCAN+U single point with independent-particle optics (36 atoms, 96 k-points, 1 k-point for the optics, 97 empty bands, spin-polarised): 8.4 min on 16 vCPUs (AMD EPYC).", "Together these used 7.9 vCPU-hours."]}}